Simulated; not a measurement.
{"formula": "Mg6AgSn5", "space_group": "Cmmm", "property": "orbital make-up of the electronic states", "method": {"name": "r²SCAN, with Löwdin's projections of the states", "program": "our DFT code", "known_error": "In our tests on 61 crystals, our DFT code and VASP agreed within 0.05 eV on a centre and 1 point on a share nine times in ten, but another choice of orbitals often changes a share by 10 to 60% of itself, and typically moves a centre by 0.1 eV, or by 0.3 for an early metal's d and 0.7 for a metal's p."}, "notes": ["Our DFT code projects the states on free atoms' orbitals, made orthogonal by Löwdin's method, and our own script averages over energy, so counts and shares are approximate.", "A shell's centre is the mean energy of the middle 80% of its filled states, over all its element's atoms, and its marks are the means around their 10% and 90% points. Its count includes its share of the bonds, so a formally empty shell has one too.", "Energies are from the Fermi level, and states are counted down to −12 eV, or −17 for Sn 5s and Sn 5p. A shell may have gaps between its marks, so its centre is a mean and needn't be a level. Weight in a distant band can pull a mark far out, and the centre too.", "Densities of states are of both spins, and are converged to about 5%, except beside narrow peaks and in dips. Those at the Fermi level are averaged over about 0.1 eV, so beside a steep edge they take in its tail.", "These states are calculated without spin–orbit coupling, which would split Sn 5p.", "The remaining notes are on the crystal's structure and ground state.", "r²SCAN puts grey tin, the reference for Sn, about 0.1 eV per atom too far below white tin, the metal (against the real difference in Mehl et al., arXiv:2010.07168). So a metal's formation energy can be about 0.1 eV too high for each Sn atom, as our fit to measured intermetallics also finds, with a wide scatter. That changes its energy above the hull only where elemental Sn is a competing phase."], "caution": "Some of these results are doubtful; see the notes after them.", "structure": {"cell": {"a": 5.295, "b": 16.117, "c": 6.422}, "sites": [["Mg", "4k", 0, 0, 0.249], ["Mg", "8n", 0, 0.3447, 0.2437], ["Ag", "2b", 0.5, 0, 0], ["Sn", "2c", 0.5, 0, 0.5], ["Sn", "4i", 0, 0.1672, 0], ["Sn", "4j", 0, 0.1805, 0.5]], "relaxed_in": "r²SCAN", "starting_structure": "a calculated one from the Alexandria database"}, "values": {"filled_shells": {"Ag 4d": {"electrons_per_atom": 9.9, "centre_eV": -5.33, "lower_mark_eV": -5.6, "upper_mark_eV": -4.6}, "Sn 5s": {"electrons_per_atom": 1.8, "centre_eV": -7.25, "lower_mark_eV": -9.6, "upper_mark_eV": -2.3}, "Sn 5p": {"electrons_per_atom": 3.5, "centre_eV": -2.99, "lower_mark_eV": -6.5, "upper_mark_eV": -0.7}}, "states_at_the_fermi_level_per_eV_per_atom": 0.33, "mean_states_per_eV_per_atom_in_ranges_from_the_fermi_level": {"−1.5 to 0 eV": 0.36, "−0.3 to 0 eV": 0.32, "0 to 0.3 eV": 0.38, "0 to 1.5 eV": 0.43}, "shares_at_the_fermi_level_percent": {"Sn 5p": 52, "Sn 5s": 6, "Ag 4d": 1, "the rest": 41}, "states_at_the_fermi_level_per_eV_per_atom_of_its_element": {"Ag 4d": 0.039, "Sn 5s": 0.051, "Sn 5p": 0.41}}, "ground_state": {"method": "r²SCAN", "program": "our DFT code", "energy_above_hull_meV_per_atom": 141, "magnetic_order": "none"}, "notes_on_the_results": {"notes": ["Within 1.5 eV of the Fermi level the density of states, per eV and atom and averaged over about 0.1 eV, is highest (0.52) at the upper end of that range. Within 1.5 eV of the Fermi level it is lowest (0.32) at −0.20 eV.", "The rest of the states lies in shells that aren't named, such as most elements' outer s, or in no orbital, as between the atoms. At the Fermi level it is so large that the named shells are a poor description. Most metals' empty p shells aren't projected on, so their neighbours' counts and shares take in part of that weight."]}, "run_times": {"this_property": ["Our DFT code, r²SCAN single point with density of states (12 atoms, 294 k-points, 1,690-point k-mesh for the density of states): 49 s on 16 vCPUs (AMD EPYC)."]}}